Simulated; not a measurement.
{"formula": "Ba6MgGa", "space_group": "I4/mmm", "property": "magnetic ground state among collinear orders", "method": {"name": "r²SCAN", "program": "dft", "known_error": "On metals with no moment on V to Ni or in an f shell in our tests, it told rightly whether a magnet has a net moment or is an antiferromagnet in 4 of 7, gave moments to 7 of 18 that have no magnetic order, and made weak magnets' moments several times too large. Its competing phases and elements may have used any of our builds. Put on one zero, their energies agreed within 0.13 meV per atom in nine of ten, but about one magnetic run in fifty ended in another state."}, "notes": ["The moments are spins alone, and a site's is that within a sphere whose radius is about 0.4 of its atom's shortest bond."], "caution": "Some of these results are doubtful; see the notes after them.", "values": {"magnetic_order": "antiferromagnetic", "kind_of_order_is_decided_in_this_method": true, "net_moment_μB_per_formula_unit": 0.0, "site_moments_μB": {"Ga": [0.33, -0.33]}}, "structure": {"cell": {"a": 5.978, "c": 23.276}, "sites": [["Ba", "4e", 0, 0, 0.2492], ["Ba", "8g", 0, 0.5, 0.0882], ["Mg", "2a", 0, 0, 0], ["Ga", "2b", 0, 0, 0.5]], "relaxed_in": "r²SCAN", "starting_structure": "a calculated one from the Alexandria database"}, "ground_state": {"method": "r²SCAN", "program": "dft", "energy_above_hull_meV_per_atom": 25}, "notes_on_the_results": {"notes": ["By their coarse meshes of k-points, the list's energies can be several meV off.", "Spins are parallel out to 11.96 Å, and opposed in all of the Ga–Ga pairs at 12.38 Å and in none at 13.37 Å. The spins form alternating (001) layers, 11.6 Å apart. DFT often gives a metal weak moments that the real one lacks, so this one's may not be real.", "This is the lowest state found from five collinear starts. The list's distances and energies, per Ga, are from rougher runs with fewer k-points, on the structure relaxed from parallel spins. With the two compared states relaxed and with the full k-points, this state lies 121 meV per Ga below parallel spins."]}}